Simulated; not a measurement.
{"formula": "LiNiH3", "space_group": "Pm-3m", "property": "phonon-limited electrical resistivity", "method": {"name": "Harmonic phonons and their coupling to the electrons by linear response in r²SCAN, without spin–orbit coupling, and then the Boltzmann equation, whose result our own script scales to the converged plasma energy", "program": "dft", "known_error": "In our tests it gave 0.35 to 1.6 times the measured resistivities of 37 compounds, and typically 0.85 times."}, "notes": ["The mesh of phonons stands for a supercell 14 Å wide. The electrons' smearing of 0.4 eV, with which the phonons were calculated, can hide a weak charge-density wave. For the sums over the Fermi surface, the phonons and their coupling were interpolated onto a much denser mesh.", "The wire is a square one along an edge of the cubic cell, whose walls scatter every electron diffusely. Wires in other directions may differ: in our two tests on cubic metals, they gave up to 7% more in NiAl, and about twice as much in ReO₃.", "In our tests on 20 superconductors, λ in r²SCAN was typically 1.5 times the value inferred from experiment."], "caution": "Some of these results are doubtful; see the notes after them.", "values": {"resistivity_300K_microohm_cm": 3.6, "resistivity_rise_300K_percent_per_K": 0.67, "resistivity_77K_microohm_cm": 0.12, "resistivity_of_8nm_wire_along_best_of_three_axes_300K_microohm_cm": 8.1, "current_weighted_mean_free_path_300K_nm": 33, "drude_lifetime_300K_fs": 35, "electronic_thermal_conductivity_by_wiedemann_franz_300K_W_per_m_K": 210, "plasma_energy_eV": 6.3, "root_mean_square_fermi_speed_1e6_m_per_s": 0.85, "states_of_both_spins_at_fermi_level_per_eV_per_atom": 0.14, "electron_phonon_coupling_lambda": 0.27, "transport_electron_phonon_coupling": 0.31, "phonon_energy_below_which_half_of_the_transport_coupling_lies_meV": 91, "phonon_energy_below_which_half_of_the_resistivity_at_77K_lies_meV": 26}, "structure": {"cell": {"a": 3.216}, "sites": [["Li", "1a", 0, 0, 0], ["Ni", "1b", 0.5, 0.5, 0.5], ["H", "3c", 0, 0.5, 0.5]], "relaxed_in": "r²SCAN", "starting_structure": "a calculated one from the Materials Cloud three-dimensional crystals database, as copied in the data set Massive Atomic Diversity"}, "ground_state": {"method": "r²SCAN", "program": "dft", "energy_above_hull_meV_per_atom": 0, "magnetic_order": "none"}, "notes_on_the_results": {"notes": ["In μΩ cm, the resistivity is 1207 times the transport coupling, λ_tr, over the square of the plasma energy in eV, times 0.44 for how fully 300 K excites the phonons, and times 0.87 for the rest: the current favours the states that scatter least, and the bands change within kT of the Fermi level. The rise with temperature and the value at 77 K are by Ziman's formula, which at 77 K lay 10 to 80% above the full Boltzmann equation in our tests.", "The mean free path isn't scaled to the converged plasma energy, and its convergence with the mesh for the Fermi surface wasn't checked. With an eighth of the points on the mesh for the Fermi surface, the resistivity comes out 1% lower, and the wire's differs by 1%. The full mesh's density of states is within 3% of the converged one. The phonons' own mesh wasn't refined. At q = (0.5, 0, 0) and q = (0.5, 0.5, 0) in the reciprocal axes of the cell that is given, where a distortion would double the primitive cell, the phonons are merely interpolated, so an instability there could be missed."]}, "run_times": {"this_property": ["r²SCAN single point, 2 runs (5 atoms): 3 s (256 k-points) and 5 s (2,916 k-points) on 4 vCPUs (Intel Xeon).", "r²SCAN relaxation (5 atoms, 1,024 k-points, 4 steps): 6 s on 4 vCPUs (Intel Xeon).", "r²SCAN DFPT electron–phonon coupling with its ground state, Boltzmann resistivity and Eliashberg equations (5 atoms, 1,458 k-points, 54-point q-mesh, 35,152-point fine k- and q-mesh): 8.4 min on 16 vCPUs (AMD EPYC).", "Together these used 2.3 vCPU-hours."]}}